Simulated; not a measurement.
{"formula": "Ta2CoIrGe2", "space_group": "Pm", "property": "Bader charges", "method": {"name": "r²SCAN, with Bader's analysis of the density", "program": "our DFT code", "known_error": "In our tests on over 100 crystals, our DFT code's and VASP's mean charges of an element differed by 0.01 e in the median, and by about 0.3 e at most, in perchlorates, where our DFT code's match a calculation with all the electrons."}, "notes": ["Sites are numbered by element in the order of the structure's list, and are given only where an element's atoms differ by 0.05 e or more.", "A Bader charge is not an oxidation state: in a salt it's usually smaller, and in an alloy it also counts how the atoms share the space.", "Our own script averages the atoms' charges, and gives any maximum of the density on a bond between two like atoms of a non-metal or metalloid to those atoms.", "The values leave out spin–orbit coupling.", "The remaining notes are on the crystal's structure and ground state.", "r²SCAN puts the magnetic metals Cr, Fe and Co too low in energy beside many of their compounds, so one that has been made can seem unstable, most of all where that element is among its competing phases.", "In an intermetallic compound, boride, carbide or silicide of a transition metal, the gap in r²SCAN can be too wide as well as too narrow.", "With spin–orbit coupling a gap in r²SCAN is usually too narrow, so it needn't be nearer the real one than the gap without."], "caution": "The crystal's structure or ground state is in some doubt; see the notes after the results.", "values": {"mean_charges_e": {"Ta": 1.48, "Co": -0.92, "Ir": -1.64, "Ge": -0.2}, "charges_of_unlike_sites_e": {"Ta1": 1.36, "Ta2": 1.48, "Ta3": 1.54, "Ta4": 1.55, "Ta5": 1.47, "Ta6": 1.55, "Ta7": 1.42, "Ta8": 1.48, "Ge1": -0.07, "Ge2": -0.37, "Ge3": -0.17, "Ge4": -0.2, "Ge5": -0.32, "Ge6": -0.21, "Ge7": 0.09, "Ge8": -0.37}, "mean_basin_volumes_Å3": {"Ta": 14.4, "Co": 14.4, "Ir": 22.0, "Ge": 17.0}}, "structure": {"cell": {"a": 7.158, "b": 4.116, "c": 13.672, "beta": 99.72}, "sites": [["Ta", "1a", 0, 0, 0], ["Ta", "1a", 0.2389, 0, 0.7496], ["Ta", "1a", 0.488, 0, 0.5028], ["Ta", "1a", 0.7456, 0, 0.2417], ["Ta", "1b", 0.0089, 0.5, 0.5052], ["Ta", "1b", 0.2447, 0.5, 0.241], ["Ta", "1b", 0.5026, 0.5, 0.0056], ["Ta", "1b", 0.7635, 0.5, 0.758], ["Co", "1a", 0.1853, 0, 0.5658], ["Co", "1a", 0.688, 0, 0.0612], ["Co", "1a", 0.9407, 0, 0.817], ["Co", "1b", 0.1856, 0.5, 0.0598], ["Ir", "1a", 0.4331, 0, 0.3095], ["Ir", "1b", 0.4377, 0.5, 0.8155], ["Ir", "1b", 0.6877, 0.5, 0.5671], ["Ir", "1b", 0.9359, 0.5, 0.311], ["Ge", "1a", 0.1238, 0, 0.3817], ["Ge", "1a", 0.3704, 0, 0.1169], ["Ge", "1a", 0.6362, 0, 0.8804], ["Ge", "1a", 0.8834, 0, 0.6315], ["Ge", "1b", 0.12, 0.5, 0.8794], ["Ge", "1b", 0.3652, 0.5, 0.6258], ["Ge", "1b", 0.6238, 0.5, 0.3769], ["Ge", "1b", 0.8732, 0.5, 0.1173]], "relaxed_in": "r²SCAN", "starting_structure": "a calculated one from the Open Quantum Materials Database"}, "ground_state": {"method": "r²SCAN", "program": "our DFT code", "energy_above_hull_meV_per_atom": 29, "magnetic_order": "none"}, "notes_on_the_results": {"notes": ["The remaining notes are on the crystal's structure and ground state.", "The ground state's band edges weren't searched for again with spin–orbit coupling, so its gap with that may be too wide."]}, "run_times": {"this_property": ["Our DFT code, r²SCAN single point with Bader charges (24 atoms, 96 k-points): 79 s on 16 vCPUs (AMD EPYC)."]}}